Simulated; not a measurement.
{"formula": "LaNi4Au8", "space_group": "I4/mmm", "property": "orbital make-up of the electronic states", "method": {"name": "r²SCAN, with Löwdin's projections of the states", "program": "our DFT code", "known_error": "In our tests on 61 crystals, our DFT code and VASP agreed within 0.05 eV on a centre and 1 point on a share nine times in ten, but another choice of orbitals often changes a share by 10 to 60% of itself, and typically moves a centre by 0.1 eV, or by 0.3 for an early metal's d and 0.7 for a metal's p."}, "notes": ["Our DFT code projects the states on free atoms' orbitals, made orthogonal by Löwdin's method, and our own script averages over energy, so counts and shares are approximate.", "A shell's centre is the mean energy of the middle 80% of its filled states, over all its element's atoms, and its marks are the means around their 10% and 90% points. Its count includes its share of the bonds, so a formally empty shell has one too.", "Energies are from the Fermi level, and states are counted down to −12 eV, or −17 for La 5d. A shell may have gaps between its marks, so its centre is a mean and needn't be a level. Weight in a distant band can pull a mark far out, and the centre too.", "Densities of states are of both spins, and are converged to about 5%, except beside narrow peaks and in dips. Those at the Fermi level are averaged over about 0.1 eV, so beside a steep edge they take in its tail.", "The rest of the states lies in shells that aren't named, such as most elements' outer s, or in no orbital, as between the atoms. Most metals' empty p shells aren't projected on, so their neighbours' counts and shares take in part of that weight.", "The d shell of La is wide enough to take in part of the neighbours' states, so its weight in the filled states and at the Fermi level can be too high.", "The f shell of La is empty in the free atom, so its count is mixed in from other states, and its weight in the filled states and at the Fermi level depends much on the projection.", "These states are calculated without spin–orbit coupling, which would split Au 5d."], "caution": "The crystal's structure or ground state is in some doubt; see the notes after the results.", "values": {"filled_shells": {"La 5d": {"electrons_per_atom": 2.2, "centre_eV": -3.66, "lower_mark_eV": -6.5, "upper_mark_eV": -0.8}, "La 4f": {"electrons_per_atom": 0.2, "centre_eV": -2.66, "lower_mark_eV": -5.6, "upper_mark_eV": -0.4}, "Ni 3d": {"electrons_per_atom": 8.9, "centre_eV": -1.3, "lower_mark_eV": -3.4, "upper_mark_eV": -0.4}, "Au 5d": {"electrons_per_atom": 9.7, "centre_eV": -4.58, "lower_mark_eV": -6.2, "upper_mark_eV": -2.4}}, "states_at_the_fermi_level_per_eV_per_atom": 0.49, "mean_states_per_eV_per_atom_in_ranges_from_the_fermi_level": {"−1.5 to 0 eV": 1.51, "−0.3 to 0 eV": 0.77, "0 to 0.3 eV": 0.46, "0 to 1.5 eV": 0.41}, "shares_at_the_fermi_level_percent": {"Ni 3d": 59, "Au 5d": 12, "La 5d": 3, "La 4f": 1, "the rest": 25}, "states_at_the_fermi_level_per_eV_per_atom_of_its_element": {"La 5d": 0.22, "La 4f": 0.06, "Ni 3d": 0.95, "Au 5d": 0.093}}, "structure": {"cell": {"a": 9.049, "c": 5.277}, "sites": [["La", "2a", 0, 0, 0], ["Ni", "8f", 0.25, 0.25, 0.25], ["Au", "8i", 0.3368, 0, 0], ["Au", "8j", 0.2781, 0.5, 0]], "relaxed_in": "r²SCAN", "starting_structure": "a calculated one from the Alexandria database"}, "ground_state": {"method": "r²SCAN", "program": "our DFT code", "energy_above_hull_meV_per_atom": 42, "magnetic_order": "antiferromagnetic", "kind_of_order_is_decided_in_this_method": false}, "notes_on_the_results": {"notes": ["Within 1.5 eV of the Fermi level the density of states, per eV and atom and averaged over about 0.1 eV, is highest (2.24) at −1.05 eV. It stays above half of that from −2.03 to −0.28 eV, which reaches beyond those 1.5 eV. Within 1.5 eV of the Fermi level it is lowest (0.28) at +0.85 eV.", "The remaining notes are on the crystal's structure and ground state.", "The magnetic order is undecided, since the lowest states are too close to rank with confidence. DFT often gives a metal weak moments that the real one lacks, so this one's may not be real.", "In its magnetic order, a distortion shifts atoms by up to 0.01 Å, which is averaged out in the structure that is given."]}, "run_times": {"this_property": ["Our DFT code, r²SCAN single point with density of states (26 atoms, 6×6×6 k-mesh, 11×11×11 k-mesh for the density of states, spin-polarised): 22 min on 16 vCPUs (AMD EPYC)."]}}